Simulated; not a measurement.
{"formula": "Rb3Sc2Cl9", "space_group": "R-3c", "property": "band gap", "method": {"name": "HSE06, without phonons or spin–orbit coupling, but for the values that name the coupling", "program": "dft", "known_error": "In our tests on ten ionic halides to which it gave 4 to 6 eV, HSE06 was 1.1 to 2.6 eV narrower than the measured band gap."}, "values": {"band_gap_eV": 5.31, "gap_type": "direct", "valence_top_at": "Γ", "conduction_bottom_at": "Γ", "least_direct_gap_eV": 5.31, "band_gap_with_spin_orbit_eV": 5.3}, "structure": {"cell": {"a": 12.278, "c": 17.531}, "sites": [["Rb", "18e", 0.3388, 0, 0.25], ["Sc", "12c", 0, 0, 0.1509], ["Cl", "18e", 0.8431, 0, 0.25], ["Cl", "36f", 0.005, 0.1746, 0.4131]], "relaxed_in": "r²SCAN+rVV10", "starting_structure": "a calculated one from the Materials Cloud three-dimensional crystals database, as copied in the data set Massive Atomic Diversity"}, "ground_state": {"method": "r²SCAN+rVV10", "program": "dft", "energy_above_hull_meV_per_atom": 0, "band_gap_eV": 4.23, "magnetic_order": "none"}, "notes_on_the_results": {"notes": ["The gap with spin–orbit coupling is HSE06's, less the 0.01 eV that the coupling takes from the gap in r²SCAN on this structure."]}, "run_times": {"this_property": ["HSE06 single point with band energies (28 atoms, 2×2×2 k-mesh, bands at 2 k-points): 34 s on 16 vCPUs (AMD EPYC).", "r²SCAN single point (28 atoms, 3×3×3 k-mesh): 9 s on 4 vCPUs (AMD EPYC).", "r²SCAN single point (28 atoms, 54 k-points): 11 s on 16 vCPUs (AMD EPYC).", "r²SCAN single point with band energies, 2 runs (28 atoms, 3×3×3 k-mesh): 10 s (bands at 18 k-points) and 12 s (bands at 24 k-points) on 16 vCPUs (AMD EPYC).", "r²SCAN+SOC single point with band energies (28 atoms, 3×3×3 k-mesh, with a search for the band edges over many further k-points): 24 s on 16 vCPUs (AMD EPYC).", "Together these used 25 vCPU-minutes.", "Of these, the runs added for a study of the band edges with spin–orbit coupling (methods run: r²SCAN, r²SCAN+SOC) used 16 vCPU-minutes.", "A calculation may also rest on runs that weren't added for it."]}}